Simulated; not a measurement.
{"property": "segregation of a dopant, solute or vacancy to a planar fault", "host": "Ru", "host_structure": "hcp", "fault": "I2 stacking fault on (0 0 0 1)", "guest": "Li on a site of Ru", "series": ["Guests on sites of Ru at the I2 stacking fault on (0 0 0 1) in hcp Ru"], "definition": "A segregation energy is that of the cell with the guest at a site, less that with it at the reference, 11.8 Å from the fault's middle. A negative one means that the fault binds the guest.", "method": "r²SCAN, with plane waves and PAW, in a fixed periodic cell of 144 sites, in which the faults lie 26 Å apart and the guest 9.4 Å from its images. The learned potential PET-MAD, which knows no charge, relaxed 15 starts, with the guest or its neighbours pushed off each site. r²SCAN relaxed every atom, from each ideal site, keeping each start's symmetry. The plane waves faded out smoothly about a cutoff of 450 eV, with Gaussian smearing of 0.2 eV, and energies are taken to zero width. It was relaxed on 4×4×1 k-points, and its energy is on 7×7×2. The DFT code's search for lower electronic states ran on each final structure, on the coarser mesh, and included magnetic ones. PBEsol and RPBE repeated the main sites as single points on r²SCAN's structures, at 360 and 360 eV. The structures were scaled by 0.996 for PBEsol and 1.011 for RPBE, which brings the pure host to that functional's own volume. There is no spin–orbit coupling, and no vibration or temperature. Neighbours are listed out to 3.22 Å, or to 1.22 times the nearest one's distance if that is more.", "known_errors": "No segregation energy has been checked directly. The changes that they imply in an intrinsic fault's energy missed their check against four measured alloys of Cu and Ag, with 5 to 10% of solute: all fell, as measured, but the median error was 75% (8 mJ/m²), and the three of Cu fell too far. Wider or longer cells, or denser k-meshes, moved the energies of ten substitutional solutes in nonmagnetic elemental metals by 0.005 eV (5%) on average, and at most by 0.02. Larger cells weren't tried in compounds. A search with three times the starts and no symmetry changed one of 13 cases drawn at random, none of them an interstitial, by over 0.01 eV. That was Ni in TiN, by 0.06, which can leave its site in several directions. A metal's expansion is an estimate, corrected by the finer mesh's stress and a guessed stiffness, and can differ by 0.05 Å from its relaxed structure's.", "doubts": ["Some of these results are doubtful; see the notes after them."], "segregation_energy_on_the_site_nearest_the_fault's_middle_eV": {"r2SCAN": -0.341, "PBEsol": -0.324, "RPBE": -0.323}, "sites": [{"height_ang": -1.11, "segregation_energy_eV": {"r2SCAN": -0.341, "PBEsol": -0.324, "RPBE": -0.323}, "r2SCAN": {"without_the_guest": {"stacking": "cubic", "neighbours_ang": "3 Ru at 2.643, 6 Ru at 2.704, 3 Ru at 2.720", "bader_charge_e": -0.01}, "neighbours_ang": "5 Ru at 2.700, 1 Ru at 2.710, 2 Ru at 2.748, 4 Ru at 2.755", "move_off_the_site_ang": 0.08, "bader_charge_e": 0.84, "segregation_on_the_coarser_mesh_eV": -0.323}}, {"height_ang": -3.25, "segregation_energy_eV": {"r2SCAN": -0.062, "PBEsol": -0.056, "RPBE": -0.059}, "r2SCAN": {"without_the_guest": {"stacking": "hexagonal", "neighbours_ang": "3 Ru at 2.627, 3 Ru at 2.643, 6 Ru at 2.704", "bader_charge_e": 0.01}, "neighbours_ang": "1 Ru at 2.668, 5 Ru at 2.675, 6 Ru at 2.703", "move_off_the_site_ang": 0.05, "bader_charge_e": 0.83, "segregation_on_the_coarser_mesh_eV": -0.07}}, {"height_ang": -5.36, "segregation_energy_eV": {"r2SCAN": 0.051}, "r2SCAN": {"without_the_guest": {"stacking": "hexagonal", "neighbours_ang": "3 Ru at 2.627, 3 Ru at 2.648, 6 Ru at 2.704", "bader_charge_e": 0.0}, "neighbours_ang": "3 Ru at 2.645, 3 Ru at 2.649, 6 Ru at 2.708", "move_off_the_site_ang": 0.02, "bader_charge_e": 0.83, "segregation_on_the_coarser_mesh_eV": 0.031}}, {"height_ang": -9.63, "segregation_energy_eV": {"r2SCAN": -0.036}, "r2SCAN": {"without_the_guest": {"stacking": "hexagonal", "neighbours_ang": "6 Ru at 2.643, 6 Ru at 2.704", "bader_charge_e": 0.0}, "neighbours_ang": "6 Ru at 2.657, 6 Ru at 2.709", "move_off_the_site_ang": 0.0, "bader_charge_e": 0.83, "segregation_on_the_coarser_mesh_eV": -0.041}}, {"height_ang": -11.76, "role": "the reference", "stands_at_eV": 0.0, "r2SCAN": {"without_the_guest": {"stacking": "hexagonal", "neighbours_ang": "6 Ru at 2.641, 6 Ru at 2.704", "bader_charge_e": 0.0}, "neighbours_ang": "4 Ru at 2.653, 2 Ru at 2.657, 6 Ru at 2.708", "move_off_the_site_ang": 0.0, "bader_charge_e": 0.83}}], "change_in_the_fault's_energy_for_each_percent_of_those_sites_mJ_per_m2": {"about": "It's an estimate for dilute guests spread at random, with no segregation. One part sums the energies on the 6 atomic planes of Ru nearest the fault, and is uncertain by about 5.5, from the reference alone. The other is from the fault's own stress, as each per cent changes the lattice by −0.029%, taken as alike along all axes.", "r2SCAN": -18.8, "its_parts": {"from_the_sites": -17.8}}, "relaxation_volume_at_the_reference_from_the_cell's_pressure_r2SCAN_ang3": -1.2, "clean_fault_r2SCAN": {"energy_mJ_per_m2": 661, "expansion_along_the_normal_ang": 0.08, "volume_for_each_site_ang3": 13.54}, "perfect_crystal_r2SCAN": {"space_group": "P6_3/mmc (194)", "unstrained_cell_to_which_the_indices_refer": {"a_ang": 2.704, "b_ang": 2.704, "c_ang": 4.263, "alpha": 90.0, "beta": 90.0, "gamma": 120.0}, "bulk_modulus_at_fixed_shape_and_sites_GPa": 338}, "structures_r2SCAN": {"about": "The atoms are those nearest the guest, in Å from it, with z along the fault's normal.", "cell_ang": [[8.113, -4.684, 0.0], [0.0, 9.368, 0.0], [-1.352, -0.781, 25.654]], "at_a_height_of_-1.11_ang": ["Li 0.000 0.000 0.000", "Ru -1.334 -0.770 -2.215", "Ru 0.014 -1.598 2.174", "Ru -1.377 0.811 2.174", "Ru 0.008 1.553 -2.212", "Ru 1.349 -0.769 -2.212", "Ru 1.404 0.810 2.171", "Ru 1.360 2.387 -0.072", "Ru 2.747 -0.016 -0.072", "Ru 1.387 -2.379 -0.073", "Ru -1.367 2.390 -0.073", "Ru -1.390 -2.379 -0.072", "Ru -2.755 -0.015 -0.072", "Ru -2.665 -1.538 2.136", "Ru 2.695 -1.540 2.134", "Ru 0.014 3.104 2.134", "Ru 0.008 -3.101 -2.198", "Ru -2.681 1.557 -2.198", "Ru 2.699 1.558 -2.200", "Ru 0.007 0.004 -4.315", "Ru -1.345 -0.776 4.282", "Ru 0.006 1.562 4.281", "Ru 1.356 -0.776 4.281", "Ru -1.319 -3.881 2.156", "Ru -4.020 0.798 2.156", "Ru 1.351 -3.883 2.155", "Ru -2.688 3.112 2.155", "Ru -0.003 4.681 -0.080", "Ru 4.052 -2.343 -0.080", "Ru 4.056 2.342 -0.079"], "at_the_reference": ["Li 0.000 0.000 0.000", "Ru 1.344 0.776 2.150", "Ru 0.000 -1.552 2.151", "Ru -1.344 0.776 2.151", "Ru 1.341 0.774 -2.155", "Ru -0.003 -1.553 -2.156", "Ru -1.346 0.773 -2.156", "Ru -1.354 -2.343 -0.003", "Ru -2.706 -0.001 -0.003", "Ru 1.353 2.347 -0.003", "Ru 2.709 -0.002 -0.003", "Ru 1.357 -2.345 -0.003", "Ru -1.352 2.348 -0.003", "Ru 2.695 -1.557 2.116", "Ru -0.001 3.112 2.116", "Ru -2.696 -1.557 2.115", "Ru 2.690 -1.558 -2.122", "Ru -0.004 3.109 -2.122", "Ru -2.698 -1.558 -2.122", "Ru 0.002 0.001 4.244", "Ru -0.003 -0.002 -4.248", "Ru 2.703 3.121 -2.133", "Ru 4.054 0.781 -2.133", "Ru -1.350 -3.906 2.128", "Ru 1.350 -3.906 2.128", "Ru -4.058 0.783 2.128", "Ru -2.708 3.122 2.128", "Ru 1.348 -3.908 -2.132", "Ru -2.711 3.121 -2.132", "Ru 0.001 -4.681 -0.003"]}, "notes_on_the_results": {"doubts": ["The two farthest sites differ by 0.036 eV, or 11% of the largest energy near the fault, so the reference is that uncertain."]}, "run_times": ["r²SCAN relaxation of the perfect crystal, in the DFT code (2 atoms): 19 s on 8 vCPUs (AMD EPYC).", "r²SCAN relaxation of a fault, with single points of it and of the perfect crystal, in the DFT code (12 atoms): 246 s on 16 vCPUs (AMD EPYC).", "a search of a guest's sites and forms on the learned potential PET-MAD (144 atoms): 40 s on 16 vCPUs (Intel Xeon).", "r²SCAN runs of the wide cell without a guest, in the DFT code, 2 runs (144 atoms): 228 to 395 s each on 16 vCPUs (AMD EPYC).", "r²SCAN relaxation and single point of a guest at one site, in the DFT code, 5 runs (144 atoms): 2,060 to 2,549 s each on 16 vCPUs (AMD EPYC).", "PBEsol search for the perfect crystal's volume, in the DFT code (2 atoms): 7 s on 8 vCPUs (AMD EPYC).", "PBEsol single points on r²SCAN's structures, in the DFT code, 3 runs (144 atoms): 839 to 932 s each on 16 vCPUs (AMD EPYC).", "RPBE search for the perfect crystal's volume, in the DFT code (2 atoms): 9 s on 8 vCPUs (AMD EPYC).", "RPBE single points on r²SCAN's structures, in the DFT code, 3 runs (144 atoms): 768 to 876 s each on 16 vCPUs (AMD EPYC)."]}